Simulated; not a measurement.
{"formula": "C24H32Lu2O22", "space_group": "P-1", "property": "Bader charges", "method": {"name": "r²SCAN+rVV10, with Bader's analysis of the density", "program": "our DFT code", "known_error": "In our tests on over 100 crystals, our DFT code's and VASP's mean charges of an element differed by 0.01 e in the median, and by about 0.3 e at most, in perchlorates, where our DFT code's match a calculation with all the electrons."}, "notes": ["Sites are numbered by element in the order of the structure's list, and are given only where an element's atoms differ by 0.05 e or more.", "A Bader charge is not an oxidation state: in a salt it's usually smaller, and in an alloy it also counts how the atoms share the space.", "Our own script averages the atoms' charges, and gives any maximum of the density on a bond between two like atoms of a non-metal or metalloid to those atoms.", "The remaining notes are on the crystal's structure and ground state.", "The gap in r²SCAN+rVV10 is typically 20 to 30% too narrow, by our tests."], "values": {"mean_charges_e": {"Lu": 2.33, "H": 0.43, "C": 0.41, "O": -1.28}, "charges_of_unlike_sites_e": {"H1": 0.63, "H2": 0.63, "H3": 0.63, "H4": 0.64, "H5": 0.65, "H6": 0.63, "H7": 0.64, "H8": 0.12, "H9": 0.08, "H10": 0.07, "H11": 0.09, "H12": 0.64, "H13": 0.07, "H14": 0.08, "H15": 0.65, "H16": 0.65, "C1": -0.02, "C2": -0.03, "C3": 1.71, "C4": -0.02, "C5": 1.66, "C6": -0.03, "C7": -0.02, "C8": -0.02, "C9": -0.03, "C10": -0.03, "C11": 1.71, "C12": -0.02, "O1": -1.26, "O2": -1.28, "O3": -1.26, "O4": -1.28, "O5": -1.31, "O6": -1.28, "O7": -1.29, "O8": -1.28, "O9": -1.29, "O10": -1.28, "O11": -1.29}, "mean_basin_volumes_Å3": {"Lu": 11.4, "H": 3.3, "C": 9.6, "O": 16.3}}, "structure": {"cell": {"a": 7.407, "b": 9.782, "c": 10.398, "alpha": 88.56, "beta": 81.03, "gamma": 85.46}, "sites": [["Lu", "2i", 0.2194, 0.2599, 0.0446], ["H", "2i", 0.0573, 0.136, 0.7854], ["H", "2i", 0.0404, 0.0927, 0.2439], ["H", "2i", 0.1164, 0.6542, 0.0755], ["H", "2i", 0.1246, 0.8202, 0.7984], ["H", "2i", 0.1437, 0.5895, 0.938], ["H", "2i", 0.1348, 0.8218, 0.2457], ["H", "2i", 0.1491, 0.975, 0.0766], ["H", "2i", 0.1745, 0.2788, 0.3661], ["H", "2i", 0.1917, 0.2081, 0.5945], ["H", "2i", 0.2314, 0.8793, 0.6015], ["H", "2i", 0.2395, 0.9818, 0.3803], ["H", "2i", 0.2495, -0.0215, 0.9311], ["H", "2i", 0.2942, 0.6848, 0.4497], ["H", "2i", 0.3036, 0.6159, 0.6811], ["H", "2i", 0.4023, 0.6955, 0.093], ["H", "2i", 0.4019, 0.7719, 0.9543], ["C", "2i", 0.2047, 0.3513, 0.435], ["C", "2i", 0.2124, 0.3126, 0.5629], ["C", "2i", 0.2261, 0.525, 0.2549], ["C", "2i", 0.2339, 0.4857, 0.3939], ["C", "2i", 0.2492, 0.3626, 0.7895], ["C", "2i", 0.2467, 0.4077, 0.6523], ["C", "2i", 0.2697, 0.5811, 0.4829], ["C", "2i", 0.2755, 0.5427, 0.6116], ["C", "2i", 0.3484, 0.9327, 0.5571], ["C", "2i", 0.3531, 0.9892, 0.4333], ["C", "2i", 0.4941, 0.8797, 0.7564], ["C", "2i", 0.4955, 0.9431, 0.6244], ["O", "2i", 0.0025, 0.185, 0.2164], ["O", "2i", 0.073, 0.6634, 0.9911], ["O", "2i", 0.057, 0.9028, 0.2268], ["O", "2i", 0.191, 0.0362, 0.0033], ["O", "2i", 0.2113, 0.4323, 0.1758], ["O", "2i", 0.2296, 0.2369, 0.8205], ["O", "2i", 0.233, 0.6496, 0.2202], ["O", "2i", 0.2683, 0.4455, 0.8768], ["O", "2i", 0.3419, 0.8475, 0.8202], ["O", "2i", 0.3563, 0.1393, 0.2015], ["O", "2i", 0.4775, 0.7415, 0.0217]], "relaxed_in": "r²SCAN+rVV10", "starting_structure": "a measured one from the Crystallography Open Database"}, "ground_state": {"method": "r²SCAN+rVV10", "program": "our DFT code", "energy_above_hull_meV_per_atom": 105, "magnetic_order": "none"}, "notes_on_the_results": {"notes": ["The basins leave out 3% of the cell, where the density is under 0.001 electrons per bohr³.", "The remaining notes are on the crystal's structure and ground state.", "Its volume ends 5% smaller than in the measured structure from which it began. The calculation leaves out thermal and zero-point expansion."]}, "run_times": {"this_property": ["Our DFT code, r²SCAN+rVV10 single point with Bader charges (80 atoms, 60 k-points): 67 s on 16 vCPUs (AMD EPYC)."]}}